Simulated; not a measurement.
{"material": "HfPd₃ on SiGe(110)", "family": "metallic compounds on silicon and germanium", "design": {"semiconductor": "SiGe", "face": "(110)", "contact": "HfPd3"}, "name": "HfPd₃ on SiGe(110)", "semiconductor": "SiGe", "semiconductor_face": "(110)", "contact": "HfPd3", "contact_structure": "relaxed from COD 1523506", "contact_space_group": "P6_3/mmc", "spin": "none, so any magnetic order is left out", "terminating_element": null, "segregated_element": null, "method": "Periodic cells of alternating semiconductor and contact, each with two interfaces and its own orientation of the contact, which takes the strain. The learned potential PET-MAD chose each cell's endings and arrangement. Our DFT code then relaxed all but the semiconductor's middle in r²SCAN (PAW, 480 eV). A barrier joins r²SCAN's Fermi level to the bulk's HSE06 band edges through the electrostatic potential in that middle, with spin–orbit coupling in the valence edge. It and the interface energy are means of the cell's two interfaces. The interface energy is against the bulk semiconductor and the strained contact, whose strain energy is the learned potential's, at the chemical potentials given, which are in the middle of any range that is left free, and against the pure element for any added atoms. That with no reservoir has each cell at the potentials that favour it least, of those that the two crystals allow. A relaxation has settled once its forces are under 0.12 eV/Å and the next step promises under 0.03 eV, or once they are under 0.35 eV/Å and two steps have gained under 0.03 eV.", "check_against_measurements": {"summary": "This method failed its comparison with measurements on such contacts. Against published barriers of 12 compound contacts on Si and Ge, half of them sputtered nitrides and most with one reading, it was 0.30 eV off (root mean square). The difference between two contacts was 0.36 eV off, which is worse than the 0.26 eV of predicting none, and had the right sign in only 7 of 18 pairs that differ by 0.2 eV or more. Three of the nitrides, including the worst miss, had an amorphous layer at the interface, which the calculation lacks, but it fails without them too. SiGe and interface energies are unchecked. So these values are this method's, and aren't known to be a real contact's.", "properties": {}}, "notes": ["with one cell, the barrier is that of the arrangement found, and another search could give a different one", "every interface is clean and at 0 K; the search lets the outer 3 to 4 Å of each crystal mix, which for a reactive metal can take up most or all of the contact, as that may be only 11 Å thick", "the search is short and can miss the lowest arrangement, and the barriers have no image lowering or band bending", "the k-mesh is shifted to leave out the zone's centre, so states at a band's very edge aren't sampled; a negative barrier means that the Fermi level lies in the band, and its size is rough", "VASP supplied the band edges' small steps from the k-mesh to the true extrema, and the spin–orbit shift", "SiGe is an ordered crystal, which stands for the alloy with equal parts"], "electron_barrier_eV": 0.53, "hole_barrier_eV": 0.5, "hse06_band_gap_eV": 1.03, "interface_energy_J_per_m2": 0.99, "interface_energy_with_no_reservoir_J_per_m2": 1.17, "values_are": "means over the cells", "cells_without_a_result": 0, "barrier_standard_error_eV": 0.14, "barrier_standard_error_is": "from the 0.14 eV by which such a contact's cells usually scatter", "chemical_potentials_against_the_elements_eV": {"Si": 0.01, "Ge": 0.01, "Hf": -1.79, "Pd": -0.59}, "cells": [{"contact_face": "(0001)", "contact_strains_percent": [0.7, -1.4], "area_angstrom2": 108.7, "formula": "Ge70Hf36Pd112Si70", "electron_barrier_eV": 0.53, "hole_barrier_eV": 0.5, "interface_energy_J_per_m2": 0.99, "k_mesh": [6, 2, 1], "largest_force_eV_per_angstrom": 0.086, "relaxation_settled": true, "thickest_mixed_layer_angstrom": 0.1, "contact_atoms": 148, "contact_atoms_over_3.6_angstrom_from_the_semiconductors": 112, "structure_from_the_learned_potential": {"lattice_angstrom": [[0.0, 5.545, 0.0], [-19.603, 0.0, 0.0], [-7.846, 2.735, 48.605]], "species": ["Pd", "Pd", "Pd", "Pd", "Pd", "Pd", "Pd", "Pd", "Pd", "Pd", "Pd", "Pd", "Hf", "Hf", "Hf", "Hf", "Hf", "Hf", "Hf", "Hf", "Pd", "Pd", "Pd", "Pd", "Pd", "Pd", "Pd", "Pd", "Pd", "Pd", "Pd", "Pd", "Si", "Si", "Si", "Si", "Si", "Pd", "Pd", "Ge", "Ge", "Ge", "Ge", "Ge", "Ge", "Ge", "Ge", "Ge", "Si", "Si", "Ge", "Si", "Si", "Si", "Si", "Si", "Si", "Si", "Si", "Ge", "Ge", "Ge", "Ge", "Ge", "Si", "Si", "Si", "Si", "Si", "Ge", "Ge", "Ge", "Ge", "Ge", "Si", "Si", "Si", "Si", "Si", "Ge", "Ge", "Ge", "Ge", "Ge", "Si", "Si", "Si", "Si", "Si", "Ge", "Ge", "Ge", "Ge", "Ge", "Si", "Si", "Si", "Si", "Si", "Ge", "Ge", "Ge", "Ge", "Ge", "Si", "Si", "Si", "Si", "Si", "Ge", "Ge", "Ge", "Ge", "Ge", "Si", "Si", "Si", "Si", "Si", "Ge", "Ge", "Ge", "Ge", "Ge", "Si", "Si", "Si", "Si", "Si", "Ge", "Ge", "Ge", "Ge", "Ge", "Ge", "Ge", "Ge", "Ge", "Si", "Ge", "Si", "Si", "Si", "Si", "Ge", "Ge", "Si", "Si", "Si", "Ge", "Ge", "Si", "Ge", "Si", "Si", "Si", "Ge", "Si", "Ge", "Ge", "Si", "Ge", "Si", "Ge", "Ge", "Ge", "Ge", "Ge", "Pd", "Pd", "Si", "Ge", "Si", "Si", "Si", "Si", "Pd", "Pd", "Pd", "Pd", "Pd", "Pd", "Pd", "Pd", "Pd", "Pd", "Pd", "Pd", "Hf", "Hf", "Hf", "Hf", "Hf", "Hf", "Hf", "Hf", "Pd", "Pd", "Pd", "Pd", "Pd", "Pd", "Pd", "Pd", "Pd", "Pd", "Pd", "Pd", "Pd", "Pd", "Pd", "Pd", "Pd", "Pd", "Pd", "Pd", "Pd", "Pd", "Pd", "Pd", "Hf", "Hf", "Hf", "Hf", "Hf", "Hf", "Hf", "Hf", "Pd", "Pd", "Pd", "Pd", "Pd", "Pd", "Pd", "Pd", "Pd", "Pd", "Pd", "Pd", "Pd", "Pd", "Pd", "Pd", "Pd", "Pd", "Pd", "Pd", "Pd", "Pd", "Pd", "Pd", "Hf", "Hf", "Hf", "Hf", "Hf", "Hf", "Hf", "Hf", "Pd", "Pd", "Pd", "Pd", "Pd", "Pd", "Pd", "Pd", "Pd", "Pd", "Pd", "Pd", "Pd", "Pd", "Pd", "Pd", "Pd", "Pd", "Pd", "Pd", "Pd", "Pd", "Pd", "Pd", "Hf", "Hf", "Hf", "Hf"], "cartesian_positions_angstrom": [[-17.771, 4.881, -16.424], [-10.494, 0.751, -16.424], [-3.095, 2.052, -16.408], [-5.582, 3.51, -16.4], [-12.906, 4.987, -16.404], [-15.376, 3.524, -16.401], [-7.984, 2.132, -16.394], [-17.787, 2.161, -16.398], [-7.976, 4.866, -16.398], [-0.668, 0.73, -16.387], [-3.068, 4.889, -16.359], [-12.88, 2.155, -16.363], [-10.454, 3.522, -16.332], [-0.657, 3.517, -16.32], [-15.324, 0.777, -16.305], [-5.523, 0.701, -16.27], [-3.927, 3.416, -14.276], [-8.873, 0.713, -14.28], [-18.588, 0.715, -14.271], [-13.728, 3.659, -14.253], [-6.366, 2.14, -14.098], [-1.516, 2.069, -14.097], [-16.182, 4.938, -14.085], [-11.299, 4.985, -14.074], [-8.823, 3.509, -14.056], [-18.602, 3.516, -14.047], [-11.243, 2.161, -13.987], [-16.192, 2.165, -13.981], [-3.914, 0.648, -13.918], [-1.423, 4.882, -13.928], [-6.414, 4.92, -13.899], [-13.712, 0.9, -13.86], [-9.901, 2.705, -11.973], [-17.521, 2.658, -11.939], [-2.016, 2.992, -11.938], [-5.801, 2.946, -11.898], [-13.727, 2.402, -11.861], [-7.792, 1.372, -11.851], [-0.055, 1.396, -11.838], [-3.929, 4.596, -11.845], [-11.89, 4.072, -11.841], [-15.542, 4.086, -11.832], [-19.552, 4.277, -11.783], [-7.868, 4.263, -11.747], [-9.825, 1.364, -9.876], [-1.97, 1.513, -9.864], [-5.863, 1.503, -9.844], [-17.6, 1.364, -9.845], [-11.757, 5.467, -9.865], [-15.676, 5.46, -9.849], [-13.717, 1.279, -9.768], [-3.914, 0.139, -9.766], [-0.005, 5.577, -9.744], [-7.828, 5.567, -9.729], [-9.805, 2.75, -7.893], [-17.629, 2.753, -7.876], [-13.714, 2.747, -7.859], [-1.96, 2.808, -7.857], [-5.872, 2.811, -7.849], [-3.913, 4.206, -7.851], [-11.753, 4.139, -7.863], [-15.675, 4.133, -7.852], [-19.588, 4.146, -7.811], [-7.847, 4.145, -7.797], [-11.76, -0.013, -5.895], [-7.846, 0.015, -5.868], [-3.918, 0.015, -5.876], [0.006, 0.011, -5.874], [-15.678, -0.01, -5.892], [-13.716, 1.379, -5.886], [-9.808, 1.391, -5.899], [-5.876, 1.399, -5.892], [-1.957, 1.401, -5.895], [-17.632, 1.387, -5.892], [-9.802, 2.772, -3.921], [-5.881, 2.772, -3.921], [-1.96, 2.772, -3.921], [-17.643, 2.772, -3.921], [-13.722, 2.772, -3.921], [-11.762, 4.158, -3.921], [-7.841, 4.158, -3.921], [-3.921, 4.158, -3.921], [0.0, 4.158, -3.921], [-15.682, 4.158, -3.921], [-7.841, 0.0, -1.96], [-3.921, 0.0, -1.96], [0.0, 0.0, -1.96], [-15.682, 0.0, -1.96], [-11.762, 0.0, -1.96], [-9.802, 1.386, -1.96], [-5.881, 1.386, -1.96], [-1.96, 1.386, -1.96], [-17.643, 1.386, -1.96], [-13.722, 1.386, -1.96], [-5.881, 2.772, 0.0], [-1.96, 2.772, 0.0], [-17.643, 2.772, 0.0], [-13.722, 2.772, 0.0], [-9.802, 2.772, 0.0], [-7.841, 4.158, 0.0], [-3.921, 4.158, 0.0], [0.0, 4.158, 0.0], [-15.682, 4.158, 0.0], [-11.762, 4.158, 0.0], [-3.921, 0.0, 1.96], [0.0, 0.0, 1.96], [-15.682, 0.0, 1.96], [-11.762, 0.0, 1.96], [-7.841, 0.0, 1.96], [-5.881, 1.386, 1.96], [-1.96, 1.386, 1.96], [-17.643, 1.386, 1.96], [-13.722, 1.386, 1.96], [-9.802, 1.386, 1.96], [-1.96, 2.772, 3.921], [-17.643, 2.772, 3.921], [-13.722, 2.772, 3.921], [-9.802, 2.772, 3.921], [-5.881, 2.772, 3.921], [-3.921, 4.158, 3.921], [0.0, 4.158, 3.921], [-15.682, 4.158, 3.921], [-11.762, 4.158, 3.921], [-7.841, 4.158, 3.921], [-0.004, 0.001, 5.885], [-15.682, -0.007, 5.894], [-11.767, -0.009, 5.889], [-7.848, -0.005, 5.89], [-3.925, -0.0, 5.887], [-1.963, 1.387, 5.884], [-17.642, 1.382, 5.876], [-13.724, 1.382, 5.886], [-9.806, 1.381, 5.884], [-5.885, 1.383, 5.879], [-11.769, 4.142, 7.851], [-7.852, 4.15, 7.858], [-19.608, 4.166, 7.855], [-3.926, 4.168, 7.859], [-17.644, 2.778, 7.828], [-15.68, 4.153, 7.868], [-5.889, 2.775, 7.836], [-1.968, 2.784, 7.841], [-9.81, 2.755, 7.855], [-13.729, 2.752, 7.86], [-17.64, 1.361, 9.759], [-5.897, 1.361, 9.774], [-11.773, 5.513, 9.821], [-0.015, 5.572, 9.815], [-3.923, 5.569, 9.823], [-9.811, 1.354, 9.814], [-1.969, 1.424, 9.815], [-7.861, 5.516, 9.839], [-13.732, 1.358, 9.826], [-15.682, 5.515, 9.86], [-17.661, 2.784, 11.69], [-5.882, 2.791, 11.707], [-11.769, 4.042, 11.726], [-1.97, 2.894, 11.732], [-7.886, 4.122, 11.805], [-0.02, 4.258, 11.81], [-9.813, 2.678, 11.811], [-3.913, 4.268, 11.828], [-13.729, 2.687, 11.823], [-15.659, 4.126, 11.839], [-17.611, 1.474, 13.708], [-5.934, 1.481, 13.745], [-9.942, 1.292, 13.788], [-13.586, 1.293, 13.795], [-17.675, 4.126, 13.81], [-5.825, 4.142, 13.803], [-11.766, 5.158, 13.82], [-1.949, 1.798, 13.808], [-0.074, 0.151, 13.862], [-7.966, 5.406, 13.898], [-3.864, 0.197, 13.902], [-15.573, 5.468, 13.932], [-11.772, 3.64, 15.806], [-19.072, 2.111, 15.858], [-4.454, 2.076, 15.894], [-1.964, 3.387, 15.882], [-9.289, 4.9, 15.94], [-14.24, 4.895, 15.943], [-6.879, 0.709, 16.003], [-16.659, 0.701, 16.012], [-14.182, 2.175, 16.039], [-9.302, 2.128, 16.042], [-19.117, 4.874, 16.056], [-4.358, 4.808, 16.057], [-11.758, 0.851, 16.227], [-6.896, 3.453, 16.239], [-16.612, 3.451, 16.248], [-1.95, 0.613, 16.244], [-0.358, 3.435, 18.232], [-10.162, 3.51, 18.261], [-5.225, 0.707, 18.279], [-15.032, 0.708, 18.29], [-12.604, 4.887, 18.325], [-2.812, 2.082, 18.327], [-5.209, 3.468, 18.349], [-17.508, 2.056, 18.358], [-7.696, 4.896, 18.362], [-17.498, 4.866, 18.36], [-10.105, 0.714, 18.364], [-0.295, 0.7, 18.362], [-12.579, 2.174, 18.374], [-2.786, 4.791, 18.371], [-14.987, 3.484, 18.388], [-7.713, 2.073, 18.385], [-4.414, 2.079, 20.652], [-19.116, 4.839, 20.648], [-14.208, 2.084, 20.67], [-9.313, 4.862, 20.66], [-1.948, 3.455, 20.651], [-16.649, 0.691, 20.657], [-11.75, 3.502, 20.663], [-6.85, 0.712, 20.663], [-19.114, 2.083, 20.659], [-14.21, 4.87, 20.667], [-9.322, 2.104, 20.663], [-4.413, 4.861, 20.658], [-1.961, 0.691, 20.706], [-16.664, 3.463, 20.72], [-11.764, 0.717, 20.714], [-6.864, 3.484, 20.717], [-3.585, 3.474, 22.951], [-18.29, 0.696, 22.948], [-13.387, 3.478, 22.963], [-8.488, 0.709, 22.955], [-1.129, 4.838, 22.971], [-15.831, 2.068, 22.981], [-10.928, 4.852, 22.984], [-6.027, 2.076, 22.979], [-1.129, 2.101, 22.977], [-15.83, 4.876, 22.982], [-10.932, 2.114, 22.982], [-6.029, 4.883, 22.98], [-18.313, 3.471, 22.978], [-13.41, 0.705, 22.987], [-8.511, 3.481, 22.983], [-3.609, 0.702, 22.976], [-19.113, 2.086, 25.279], [-14.212, 4.859, 25.288], [-9.312, 2.09, 25.286], [-4.411, 4.862, 25.28], [-1.961, 3.476, 25.278], [-16.663, 0.7, 25.284], [-11.762, 3.476, 25.288], [-6.861, 0.706, 25.283], [-4.41, 2.091, 25.283], [-19.114, 4.86, 25.28], [-14.213, 2.087, 25.29], [-9.312, 4.863, 25.288], [-1.963, 0.703, 25.285], [-16.665, 3.472, 25.29], [-11.764, 0.702, 25.294], [-6.863, 3.478, 25.289], [-0.342, 3.478, 27.597], [-15.041, 0.695, 27.613], [-10.144, 3.472, 27.61], [-5.241, 0.709, 27.604], [-2.798, 4.854, 27.585], [-17.499, 2.07, 27.588], [-12.597, 4.84, 27.598], [-7.699, 2.078, 27.59], [-5.214, 3.481, 27.588], [-0.315, 0.706, 27.584], [-15.015, 3.471, 27.594], [-10.116, 0.702, 27.595], [-2.794, 2.114, 27.59], [-17.499, 4.875, 27.59], [-12.598, 2.1, 27.595], [-7.698, 4.882, 27.591], [-4.4, 2.106, 29.905], [-19.116, 4.872, 29.902], [-14.211, 2.084, 29.909], [-9.311, 4.862, 29.911], [-1.972, 3.504, 29.905], [-16.677, 0.691, 29.912], [-11.776, 3.453, 29.918], [-6.874, 0.712, 29.905], [-19.12, 2.085, 29.9], [-14.21, 4.839, 29.921], [-9.309, 2.078, 29.917], [-4.41, 4.863, 29.908], [-1.961, 0.719, 29.864], [-16.663, 3.464, 29.858], [-11.764, 0.689, 29.871], [-6.861, 3.485, 29.86]]}, "structure_relaxed_in_r2scan": {"lattice_angstrom": [[0.0, 5.545, 0.0], [-19.603, 0.0, 0.0], [-7.824, 2.741, 48.579]], "species": ["Pd", "Pd", "Pd", "Pd", "Pd", "Pd", "Pd", "Pd", "Pd", "Pd", "Pd", "Pd", "Hf", "Hf", "Hf", "Hf", "Hf", "Hf", "Hf", "Hf", "Pd", "Pd", "Pd", "Pd", "Pd", "Pd", "Pd", "Pd", "Pd", "Pd", "Pd", "Pd", "Si", "Si", "Si", "Si", "Si", "Pd", "Pd", "Ge", "Ge", "Ge", "Ge", "Ge", "Ge", "Ge", "Ge", "Ge", "Si", "Si", "Ge", "Si", "Si", "Si", "Si", "Si", "Si", "Si", "Si", "Ge", "Ge", "Ge", "Ge", "Ge", "Si", "Si", "Si", "Si", "Si", "Ge", "Ge", "Ge", "Ge", "Ge", "Si", "Si", "Si", "Si", "Si", "Ge", "Ge", "Ge", "Ge", "Ge", "Si", "Si", "Si", "Si", "Si", "Ge", "Ge", "Ge", "Ge", "Ge", "Si", "Si", "Si", "Si", "Si", "Ge", "Ge", "Ge", "Ge", "Ge", "Si", "Si", "Si", "Si", "Si", "Ge", "Ge", "Ge", "Ge", "Ge", "Si", "Si", "Si", "Si", "Si", "Ge", "Ge", "Ge", "Ge", "Ge", "Si", "Si", "Si", "Si", "Si", "Ge", "Ge", "Ge", "Ge", "Ge", "Ge", "Ge", "Ge", "Ge", "Si", "Ge", "Si", "Si", "Si", "Si", "Ge", "Ge", "Si", "Si", "Si", "Ge", "Ge", "Si", "Ge", "Si", "Si", "Si", "Ge", "Si", "Ge", "Ge", "Si", "Ge", "Si", "Ge", "Ge", "Ge", "Ge", "Ge", "Pd", "Pd", "Si", "Ge", "Si", "Si", "Si", "Si", "Pd", "Pd", "Pd", "Pd", "Pd", "Pd", "Pd", "Pd", "Pd", "Pd", "Pd", "Pd", "Hf", "Hf", "Hf", "Hf", "Hf", "Hf", "Hf", "Hf", "Pd", "Pd", "Pd", "Pd", "Pd", "Pd", "Pd", "Pd", "Pd", "Pd", "Pd", "Pd", "Pd", "Pd", "Pd", "Pd", "Pd", "Pd", "Pd", "Pd", "Pd", "Pd", "Pd", "Pd", "Hf", "Hf", "Hf", "Hf", "Hf", "Hf", "Hf", "Hf", "Pd", "Pd", "Pd", "Pd", "Pd", "Pd", "Pd", "Pd", "Pd", "Pd", "Pd", "Pd", "Pd", "Pd", "Pd", "Pd", "Pd", "Pd", "Pd", "Pd", "Pd", "Pd", "Pd", "Pd", "Hf", "Hf", "Hf", "Hf", "Hf", "Hf", "Hf", "Hf", "Pd", "Pd", "Pd", "Pd", "Pd", "Pd", "Pd", "Pd", "Pd", "Pd", "Pd", "Pd", "Pd", "Pd", "Pd", "Pd", "Pd", "Pd", "Pd", "Pd", "Pd", "Pd", "Pd", "Pd", "Hf", "Hf", "Hf", "Hf"], "cartesian_positions_angstrom": [[-17.78, 4.857, -16.399], [-10.507, 0.744, -16.418], [-3.096, 2.034, -16.388], [-5.598, 3.486, -16.379], [-12.91, 4.982, -16.387], [-15.383, 3.526, -16.396], [-7.997, 2.13, -16.386], [-17.792, 2.156, -16.385], [-7.991, 4.851, -16.39], [-0.67, 0.717, -16.387], [-3.086, 4.881, -16.356], [-12.898, 2.14, -16.356], [-10.482, 3.516, -16.299], [-0.68, 3.495, -16.29], [-15.343, 0.772, -16.265], [-5.547, 0.688, -16.246], [-3.913, 3.391, -14.25], [-8.88, 0.714, -14.259], [-18.562, 0.7, -14.247], [-13.708, 3.652, -14.229], [-6.391, 2.144, -14.073], [-1.528, 2.016, -14.068], [-16.178, 4.912, -14.067], [-11.31, 4.99, -14.054], [-8.833, 3.525, -14.04], [-18.603, 3.501, -14.016], [-11.242, 2.152, -14.013], [-16.188, 2.155, -14.0], [-3.928, 0.636, -13.904], [-1.446, 4.851, -13.995], [-6.422, 4.918, -13.943], [-13.711, 0.885, -13.828], [-9.908, 2.707, -11.953], [-17.517, 2.694, -11.904], [-2.021, 2.977, -11.924], [-5.812, 2.929, -11.878], [-13.705, 2.414, -11.839], [-7.8, 1.307, -11.85], [-0.016, 1.385, -11.854], [-3.94, 4.555, -11.819], [-11.867, 4.086, -11.803], [-15.545, 4.079, -11.802], [-19.573, 4.286, -11.775], [-7.874, 4.21, -11.706], [-9.825, 1.343, -9.868], [-1.976, 1.515, -9.869], [-5.857, 1.489, -9.836], [-17.591, 1.37, -9.833], [-11.778, 5.477, -9.847], [-15.655, 5.477, -9.841], [-13.714, 1.314, -9.752], [-3.91, 0.116, -9.754], [0.004, 5.594, -9.737], [-7.83, 5.553, -9.711], [-9.798, 2.753, -7.894], [-17.627, 2.766, -7.864], [-13.712, 2.77, -7.847], [-1.954, 2.806, -7.854], [-5.87, 2.807, -7.842], [-3.909, 4.196, -7.844], [-11.745, 4.148, -7.859], [-15.677, 4.15, -7.85], [-19.588, 4.157, -7.821], [-7.841, 4.144, -7.788], [-11.756, -0.01, -5.891], [-7.843, 0.015, -5.862], [-3.914, 0.015, -5.876], [0.008, 0.011, -5.874], [-15.677, -0.003, -5.889], [-13.715, 1.383, -5.886], [-9.805, 1.392, -5.898], [-5.874, 1.396, -5.887], [-1.955, 1.401, -5.893], [-17.634, 1.39, -5.889], [-9.802, 2.772, -3.921], [-5.881, 2.772, -3.921], [-1.96, 2.772, -3.921], [-17.643, 2.772, -3.921], [-13.722, 2.772, -3.921], [-11.762, 4.158, -3.921], [-7.841, 4.158, -3.921], [-3.921, 4.158, -3.921], [0.0, 4.158, -3.921], [-15.682, 4.158, -3.921], [-7.841, 0.0, -1.96], [-3.921, 0.0, -1.96], [0.0, 0.0, -1.96], [-15.682, 0.0, -1.96], [-11.762, 0.0, -1.96], [-9.802, 1.386, -1.96], [-5.881, 1.386, -1.96], [-1.96, 1.386, -1.96], [-17.643, 1.386, -1.96], [-13.722, 1.386, -1.96], [-5.881, 2.772, 0.0], [-1.96, 2.772, 0.0], [-17.643, 2.772, 0.0], [-13.722, 2.772, 0.0], [-9.802, 2.772, 0.0], [-7.841, 4.158, 0.0], [-3.921, 4.158, 0.0], [0.0, 4.158, 0.0], [-15.682, 4.158, 0.0], [-11.762, 4.158, 0.0], [-3.921, 0.0, 1.96], [0.0, 0.0, 1.96], [-15.682, 0.0, 1.96], [-11.762, 0.0, 1.96], [-7.841, 0.0, 1.96], [-5.881, 1.386, 1.96], [-1.96, 1.386, 1.96], [-17.643, 1.386, 1.96], [-13.722, 1.386, 1.96], [-9.802, 1.386, 1.96], [-1.96, 2.772, 3.921], [-17.643, 2.772, 3.921], [-13.722, 2.772, 3.921], [-9.802, 2.772, 3.921], [-5.881, 2.772, 3.921], [-3.921, 4.158, 3.921], [0.0, 4.158, 3.921], [-15.682, 4.158, 3.921], [-11.762, 4.158, 3.921], [-7.841, 4.158, 3.921], [-0.004, 0.004, 5.884], [-15.682, -0.004, 5.894], [-11.767, -0.006, 5.889], [-7.848, -0.001, 5.888], [-3.926, 0.002, 5.886], [-1.966, 1.39, 5.885], [-17.644, 1.384, 5.874], [-13.726, 1.387, 5.886], [-9.808, 1.386, 5.887], [-5.886, 1.387, 5.881], [-11.772, 4.149, 7.854], [-7.851, 4.159, 7.855], [-19.61, 4.168, 7.851], [-3.93, 4.172, 7.859], [-17.644, 2.781, 7.823], [-15.684, 4.159, 7.869], [-5.891, 2.779, 7.838], [-1.969, 2.788, 7.841], [-9.808, 2.766, 7.856], [-13.732, 2.758, 7.859], [-17.646, 1.366, 9.752], [-5.898, 1.378, 9.786], [-11.773, 5.535, 9.814], [-0.014, 5.572, 9.81], [-3.928, 5.572, 9.824], [-9.809, 1.37, 9.816], [-1.973, 1.42, 9.809], [-7.859, 5.532, 9.832], [-13.741, 1.368, 9.824], [-15.689, 5.519, 9.864], [-17.656, 2.773, 11.679], [-5.89, 2.812, 11.704], [-11.773, 4.075, 11.717], [-1.973, 2.876, 11.727], [-7.897, 4.132, 11.799], [-0.026, 4.251, 11.805], [-9.832, 2.693, 11.809], [-3.908, 4.277, 11.838], [-13.709, 2.694, 11.813], [-15.66, 4.108, 11.836], [-17.61, 1.426, 13.674], [-5.919, 1.498, 13.742], [-9.944, 1.292, 13.769], [-13.614, 1.305, 13.77], [-17.674, 4.068, 13.821], [-5.87, 4.138, 13.826], [-11.784, 5.17, 13.806], [-1.943, 1.764, 13.79], [-0.067, 0.141, 13.85], [-7.973, 5.451, 13.872], [-3.868, 0.19, 13.896], [-15.571, 5.471, 13.924], [-11.778, 3.628, 15.793], [-19.067, 2.115, 15.916], [-4.439, 2.048, 15.969], [-1.958, 3.379, 15.879], [-9.3, 4.897, 15.969], [-14.248, 4.894, 15.984], [-6.885, 0.699, 15.986], [-16.656, 0.722, 16.01], [-14.179, 2.189, 16.026], [-9.311, 2.11, 16.039], [-19.098, 4.885, 16.042], [-4.356, 4.759, 16.038], [-11.78, 0.85, 16.2], [-6.927, 3.443, 16.218], [-16.608, 3.456, 16.231], [-1.971, 0.59, 16.222], [-0.34, 3.43, 18.22], [-10.148, 3.514, 18.236], [-5.207, 0.691, 18.262], [-15.01, 0.711, 18.272], [-12.593, 4.881, 18.329], [-2.802, 2.077, 18.33], [-5.218, 3.459, 18.358], [-17.501, 2.047, 18.362], [-7.7, 4.897, 18.357], [-17.494, 4.87, 18.359], [-10.109, 0.723, 18.368], [-0.29, 0.682, 18.351], [-12.581, 2.178, 18.36], [-2.791, 4.776, 18.36], [-14.984, 3.484, 18.392], [-7.711, 2.054, 18.37], [-4.41, 2.075, 20.643], [-19.111, 4.847, 20.65], [-14.198, 2.089, 20.668], [-9.307, 4.863, 20.651], [-1.948, 3.456, 20.64], [-16.648, 0.694, 20.647], [-11.746, 3.495, 20.649], [-6.847, 0.707, 20.648], [-19.113, 2.087, 20.643], [-14.203, 4.872, 20.657], [-9.311, 2.103, 20.656], [-4.405, 4.855, 20.651], [-1.951, 0.69, 20.687], [-16.656, 3.466, 20.7], [-11.751, 0.715, 20.693], [-6.858, 3.48, 20.699], [-3.586, 3.47, 22.954], [-18.294, 0.698, 22.951], [-13.386, 3.479, 22.964], [-8.49, 0.706, 22.956], [-1.12, 4.83, 22.965], [-15.82, 2.063, 22.971], [-10.918, 4.842, 22.971], [-6.018, 2.065, 22.969], [-1.118, 2.108, 22.964], [-15.819, 4.885, 22.972], [-10.92, 2.119, 22.973], [-6.018, 4.887, 22.968], [-18.312, 3.47, 22.967], [-13.408, 0.704, 22.978], [-8.509, 3.478, 22.974], [-3.608, 0.7, 22.966], [-19.113, 2.09, 25.272], [-14.213, 4.862, 25.282], [-9.311, 2.088, 25.282], [-4.409, 4.86, 25.275], [-1.96, 3.476, 25.274], [-16.662, 0.704, 25.277], [-11.76, 3.475, 25.281], [-6.86, 0.702, 25.277], [-4.41, 2.088, 25.273], [-19.112, 4.863, 25.274], [-14.211, 2.09, 25.283], [-9.312, 4.86, 25.279], [-1.961, 0.704, 25.274], [-16.662, 3.474, 25.277], [-11.76, 0.704, 25.281], [-6.861, 3.475, 25.277], [-0.333, 3.48, 27.592], [-15.028, 0.698, 27.606], [-10.132, 3.47, 27.602], [-5.229, 0.707, 27.599], [-2.801, 4.842, 27.583], [-17.502, 2.062, 27.583], [-12.598, 4.829, 27.59], [-7.701, 2.064, 27.584], [-5.211, 3.479, 27.58], [-0.311, 0.704, 27.577], [-15.011, 3.47, 27.588], [-10.112, 0.7, 27.588], [-2.798, 2.12, 27.581], [-17.503, 4.885, 27.582], [-12.6, 2.108, 27.591], [-7.701, 4.887, 27.586], [-4.405, 2.103, 29.896], [-19.117, 4.873, 29.897], [-14.207, 2.087, 29.91], [-9.312, 4.854, 29.902], [-1.971, 3.496, 29.905], [-16.673, 0.694, 29.906], [-11.769, 3.456, 29.914], [-6.87, 0.707, 29.905], [-19.122, 2.089, 29.887], [-14.209, 4.848, 29.904], [-9.308, 2.075, 29.91], [-4.41, 4.863, 29.902], [-1.966, 0.716, 29.859], [-16.664, 3.466, 29.853], [-11.766, 0.691, 29.866], [-6.859, 3.479, 29.853]]}}], "notes_on_the_results": {"notes": ["the search could add or remove atoms at the chemical potentials given, as if from a reservoir, and the interface energy includes what that gained; had the two crystals been their only source, with pure elements left over, the same cells would give 1.17 J/m², or less if those elements reacted in turn"]}, "run_times": ["structure search with the learned potential PET-MAD (288 atoms): 1,809 s on 16 vCPUs (AMD EPYC).", "r²SCAN relaxation in our DFT code (288 atoms): 1,697 s on 60 vCPUs (Intel Xeon).", "r²SCAN single point in our DFT code (288 atoms): 1,869 s on 60 vCPUs (AMD EPYC)."]}